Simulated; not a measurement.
{"material": "amorphous SiO₂", "defect": "interstitial Ni", "method": "These results are calculated by density functional theory, in the hybrid HSE06 unless a key names another functional. The film is modelled by 6 periodic cells, with no surface, which were chosen from 12 for a low energy, a wide gap and few dangling bonds. First the learned potential PET-MAD-S 1.6 quenched them from the melt at about 80 K/ps, with springs to keep hot anions from pairing. r²SCAN then aged each by keeping whichever of over 100 local disturbances lowered it, and r²SCAN+rVV10 relaxed it to zero stress. Plain r²SCAN then relaxed its atoms once more. Each site is a random hollow of a cell. The film only relaxes about the defect, and isn't melted or annealed with it, so an impurity that was there during growth may be bonded otherwise. The search can move the defect by a bond or more, and to another place at each charge. Our plane-wave PAW DFT code relaxed each charge at fixed volume and spin, first in r²SCAN (500 eV) from distorted starts and from the neighbouring charges' structures, and then in HSE06 (450 eV) from the best of those, at the k-point (¼, ¼, ¼), with Γ too for the band edges. Spin–orbit coupling and zero-point motion are left out. Charged cells have Kumagai and Oba's correction, and vertical levels that of Gake et al., both in our own code, with the film's dielectric constants from perturbation theory in r²SCAN, at Γ in one to three of its cells. A carrier that is trapped away from the defect gets a point charge of its own, even in a neutral cell. Where such a neutral has one pair and no spin, the defect's point charge is shifted by the dipole of the ions' moves. With a distant carrier the correction is rough, and can be off by more than the error stated below.", "known_error": "In our tests, mostly on vacancies, H and main-group guests in oxides and nitrides, a site's thermodynamic level in HSE06 moved by 0.05 eV in VASP at the same structures (root mean square), by 0.2 in a cell four times as large, and by 0.2 with 60% more starts, which moved a mean of six sites by 0.1. Most hardly moved, and a few by 1 eV or more. Those starts moved HSE06's vertical levels by 0.4 eV, and formation energies in both HSE06 and r²SCAN by 0.2, apart from two sites in Si₃N₄. Where we compared them, HSE06's gaps of such cells lay from about 1.5 eV under measured ones (SiO₂ and AlN) to about 1 over (Nb₂O₅), so whether a level near an edge is in a real film's gap isn't settled.", "check_against_measurements": "In HSE06, eleven vertical levels in amorphous oxides were 0.9 eV from measured absorption, photoemission and detrapping energies (root mean square), which misses our bar of 0.6, though an absorption also has the attraction that these leave out. The error in a change was 1.2 eV, against 2.1 for predicting none. HSE06's thermodynamic levels in two silicate glasses failed against redox potentials in melts: under 80% of pairs were in order, and changes were worse than predicting none. A melt compensates each charge and these cells don't, and the errors follow the defect's charge, by about 1 eV for each unit.", "warnings": ["Some of these results are doubtful; see the notes after them."], "definitions": "A level is the Fermi level at which two relaxed charges are equal in energy, whatever barrier lies between them. A vertical level keeps the atoms of its first charge, and has no attraction between electron and hole. Each method's edges are its own highest filled and lowest empty levels of the same cell with nothing added. They can be tail states, and they and the film's own traps can lie on the miscoordinated atoms that a fast quench leaves. U is the level at which a charge gains an electron less that at which it loses one. It is given only at sites where every carrier is on or beside the defect, and the spin on the Ni changes in both steps with no bond between anions made or broken, so its mean needn't be the difference of the mean levels. A carrier counts as spread if under about half of it lies in a sphere of 15 atoms' volume. So small a cell can't hold a shallow, hydrogen-like state. A state with no unpaired electron is spin-restricted. Some vertical levels' final states were also tried with two unpaired electrons, of parallel or opposed spins, and the lowest that is on or beside the defect counts. Each method has its own state of each charge, which is the lowest that it found before any correction, except that one with a spread carrier has to be 0.7 eV lower to count, and one with a carrier trapped elsewhere 0.5 eV. Charges that weren't tried can be lower, as the film itself can trap further carriers. A bond is any contact within 0.45 Å of the covalent radii's sum that no third atom bridges at over 80°. But two cations, or two anions, that have two N or O neighbours in common count as bonded only if they share a filled orbital near the gap. Formation energies have the Fermi level at the method's own valence edge, and exchange atoms with fcc Ni. They leave out what the glass itself gained, where undoing the defect shows a gain. If the Ni held all the change, its formal valence would be the charge.", "charges_tried": ["+2", "+1", "0"], "charges_left_out_as_too_large_for_the_cell": ["+4", "+3"], "sites": 6, "levels": [{"charges": "+2/+1", "above_valence_edge_in_hse06_ev": {"mean": 1.81, "standard_deviation": 0.35, "sites": 6}, "below_conduction_edge_in_hse06_ev": {"mean": 5.68, "standard_deviation": 0.37, "sites": 6}, "above_valence_edge_by_site_in_hse06_ev": [1.35, 2.11, 2.27, 1.51, 1.93, 1.7], "above_valence_edge_in_r2scan_ev": {"mean": 1.07, "standard_deviation": 0.36, "sites": 6}}, {"charges": "+1/0", "above_valence_edge_in_hse06_ev": {"mean": 5.04, "standard_deviation": 0.48, "sites": 6}, "below_conduction_edge_in_hse06_ev": {"mean": 2.46, "standard_deviation": 0.48, "sites": 6}, "above_valence_edge_by_site_in_hse06_ev": [4.99, 5.55, 5.19, 5.38, 4.92, 4.19], "above_valence_edge_in_r2scan_ev": {"mean": 3.65, "standard_deviation": 0.49, "sites": 6}}], "vertical_levels": [{"from_charge": "+2", "to_charge": "+1", "above_valence_edge_in_hse06_ev": {"mean": 3.06, "standard_deviation": 0.5, "sites": 6}, "below_conduction_edge_in_hse06_ev": {"mean": 4.43, "standard_deviation": 0.53, "sites": 6}, "above_valence_edge_by_site_in_hse06_ev": [2.28, 3.29, 3.55, 2.9, 3.56, 2.8]}, {"from_charge": "+1", "to_charge": "+2", "above_valence_edge_in_hse06_ev": {"mean": 0.61, "standard_deviation": 0.25, "sites": 6}, "below_conduction_edge_in_hse06_ev": {"mean": 6.88, "standard_deviation": 0.26, "sites": 6}, "above_valence_edge_by_site_in_hse06_ev": [0.36, 0.87, 0.95, 0.4, 0.49, 0.6]}, {"from_charge": "+1", "to_charge": "0", "above_valence_edge_in_hse06_ev": {"mean": 7.04, "standard_deviation": 0.15, "sites": 6}, "below_conduction_edge_in_hse06_ev": {"mean": 0.46, "standard_deviation": 0.17, "sites": 6}, "above_valence_edge_by_site_in_hse06_ev": [6.8, 7.08, 7.26, 7.01, 7.05, 7.03]}, {"from_charge": "0", "to_charge": "+1", "above_valence_edge_in_hse06_ev": {"mean": 2.71, "standard_deviation": 0.69, "sites": 6}, "below_conduction_edge_in_hse06_ev": {"mean": 4.78, "standard_deviation": 0.68, "sites": 6}, "above_valence_edge_by_site_in_hse06_ev": [2.79, 3.96, 2.31, 2.1, 2.92, 2.2]}], "u_by_charge_in_hse06_ev": {"+1": {"mean": 3.22, "standard_deviation": 0.52, "sites": 6}}, "states_in_hse06": [{"charge": "+2", "sites_by_where_its_carriers_lie": {"on or beside the defect": 6}, "sites_where_it_is_the_lowest_of_the_charges_tried_somewhere_in_the_gap": 6, "sites_by_unpaired_electrons": {"2": 6}, "sites_by_element_with_most_spin": {"Ni": 6}, "spin_on_the_added_Ni_where_the_state_has_unpaired_electrons": {"mean": 1.81, "standard_deviation": 0.02, "sites": 6}, "bonds_of_the_added_Ni": {"O": {"mean_number": 4.0, "mean_length_angstrom": 2.06}}, "formation_energy_in_r2scan_ev": {"mean": -1.53, "standard_deviation": 0.48, "sites": 6}}, {"charge": "+1", "sites_by_where_its_carriers_lie": {"on or beside the defect": 6}, "sites_where_it_is_the_lowest_of_the_charges_tried_somewhere_in_the_gap": 6, "sites_by_unpaired_electrons": {"1": 6}, "sites_by_element_with_most_spin": {"Ni": 6}, "spin_on_the_added_Ni_where_the_state_has_unpaired_electrons": {"mean": 0.97, "standard_deviation": 0.01, "sites": 6}, "bonds_of_the_added_Ni": {"O": {"mean_number": 2.8, "mean_length_angstrom": 2.08}}, "formation_energy_in_r2scan_ev": {"mean": -0.45, "standard_deviation": 0.2, "sites": 6}}, {"charge": "0", "sites_by_where_its_carriers_lie": {"on or beside the defect": 6}, "sites_where_it_is_the_lowest_of_the_charges_tried_somewhere_in_the_gap": 6, "sites_by_unpaired_electrons": {"0": 6}, "bonds_of_the_added_Ni": {"O": {"mean_number": 2.0, "mean_length_angstrom": 1.88}, "Si": {"mean_number": 0.8, "mean_length_angstrom": 2.18}}, "formation_energy_in_r2scan_ev": {"mean": 3.2, "standard_deviation": 0.63, "sites": 6}}], "film": {"cells": 6, "atoms_in_a_cell": {"O": 72, "Si": 36}, "atoms_of_all_its_cells_by_number_of_bonds_in_r2scan": {"O": {"2": 432}, "Si": {"4": 216}}, "density_in_r2scan_rvv10_g_per_cm3": 2.26, "static_dielectric_constant_in_r2scan": 3.8, "electronic_dielectric_constant_in_r2scan": 2.14, "gap_in_hse06_ev": 7.49, "gap_in_r2scan_ev": 6.37, "cells_found_to_trap_one_hole_stably_with_nothing_added_in_hse06": "2 of 6", "cells_found_to_trap_one_electron_stably_with_nothing_added_in_hse06": "1 of 6"}, "notes_on_the_results": {"warnings": ["HSE06 often shares a hole between two O in silica, as at five of our six sites of Al there, where spin resonance finds it on one."]}, "run_times": ["a batch of r²SCAN relaxations in our DFT code, 117 runs (108 to 109 atoms): 15 to 1,616 s each on 16 vCPUs (AMD EPYC, Intel Xeon).", "a batch of r²SCAN single points in our DFT code, 6 runs (108 atoms): 9 to 12 s each on 16 vCPUs (AMD EPYC).", "a batch of HSE06 relaxations in our DFT code, 31 runs (108 to 109 atoms): 56 to 1,015 s each on 16 vCPUs (AMD EPYC).", "a batch of HSE06 single points in our DFT code, 12 runs (108 to 109 atoms): 28 to 1,049 s each on 16 vCPUs (AMD EPYC).", "a further HSE06 single point in our DFT code, 6 runs (109 atoms): 314 to 1,122 s each on 8 vCPUs (Intel Xeon).", "a further HSE06 single point in our DFT code, with no result (109 atoms): 4 s on 8 vCPUs (Intel Xeon).", "a further HSE06 single point in our DFT code, 2 runs (109 atoms): 496 to 530 s each on 16 vCPUs (Intel Xeon)."]}